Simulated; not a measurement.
{"material": "GaN with Lu on 33.3% of the cation sites, as a (0001) film at -1% biaxial strain", "series": ["GaN with 16 X on cation sites, in a cell of 48 formula units, as a film at -1% strain: the element X changes", "GaN with n Lu on cation sites, in a cell of 48 formula units, as a film at -1% strain: the number n changes", "GaN with 16 Lu on cation sites, in a cell of 48 formula units, as a film: the strain changes"], "method": "Plane-wave PAW DFT in our DFT code, with static nuclei, in a neutral periodic cell of 48 formula units, Ga32Lu16N48. Structures were searched with the learned potential PET-MAD, which also proposed the steps, and relaxed on r²SCAN+rVV10's forces at the k-point (¼, ¼, ¼). Values in r²SCAN, PBEsol and LDA are each relaxed again in that functional, on its own lattice, and HSE06's are single points on the r²SCAN+rVV10 structures. Energies, gaps and charges are taken on four k-points that include Γ, after a search for lower electronic states, which also tries spin in the main method, and in the others if the gap is narrow. A gap is between the last filled and the first empty level there, a defect's included. The smooth cutoff is centred at 570 eV, or 510 eV in HSE06. The film is a bulk cell with no surfaces, whose plane is held at this strain from the same composition's stress-free wurtzite phase (positive is tensile). Its height is free. The cations are in one fixed quasi-random arrangement. Coordinations are Hoppe's effective ones, with their weighted bond lengths. The layered structure is the wurtzite's own cell, relaxed with each column's mean buckling held at zero, so it needn't be a minimum. Two cells' levels are lined up by the mean electrostatic potential at their N atoms. There is no vibrational, surface or interface energy.", "known_errors": ["The checks against measurements give mean differences, for r²SCAN+rVV10 unless another method is named. Our marks were set beforehand. A value's is in brackets, and changes between compositions or stresses have to be within 50% of their size, with 80% going the right way.", "The lattice constant a, against AlScN and GaScN films: 0.8% off on 13 values (mark 1%); the changes are 31% off; 9 of 9 go the right way. This met our marks.", "The ratio c/a, against AlScN, AlBN, GaScN and ZnMgO films: 0.9% off on 20 values (mark 1.5%); the changes are 33% off; 12 of 12 go the right way. This met our marks.", "The HSE06 gap, against AlScN, AlBN, AlYN and ZnMgO films: 12% off on 13 values (mark 10%); the changes are 39% off; 7 of 8 go the right way. This missed our marks.", "The dopant's share past which rock salt is lower than wurtzite, against where it first appears in films: 33% off on 4 values (mark 25%). This missed our marks. It's 49% against 35 to 40% in AlScN, 37% against 58% in ZnMgO, and 19% against 30% in AlCrN.", "Other dopants weren't checked, nor the effects of vacancies or strain.", "VASP's r²SCAN+rVV10 differs by 1% on 7 energies (of 339 meV per formula unit on average).", "In undoped crystals, on 33 energies (of 350 meV per formula unit on average), the differences from the RPA are 3% for r²SCAN+rVV10, 5% for r²SCAN, 9% for PBEsol, 6% for LDA and 4% for HSE06.", "A doped cell's stress-free phases are searched twice, the second time harder. So a lower form may remain.", "Another quasi-random arrangement of the dopants changed 36 energies between phases by 5% on average, and 27 meV per formula unit at most."], "energy_over_the_wurtzite_phase_meV_per_formula_unit": {"layered hexagonal (held flat)": {"r²SCAN+rVV10": 395.4, "r²SCAN": 390.3, "PBEsol": 375.4, "LDA": 394.3, "HSE06": 406.7, "methods_agree_on_the_sign": "yes"}}, "lowest_of_these": {"r²SCAN+rVV10": "wurtzite", "r²SCAN": "wurtzite", "PBEsol": "wurtzite", "LDA": "wurtzite", "HSE06": "wurtzite"}, "changes": {"from": "GaN with Lu on 33.3% of the cation sites, as a (0001) film at 0% biaxial strain", "the layered hexagonal (held flat) phase's energy over the wurtzite phase's, in meV per formula unit": {"r²SCAN+rVV10": 52.9, "r²SCAN": 48.0, "PBEsol": 51.7, "LDA": 56.1, "HSE06": 47.9, "methods_agree_on_the_sign": "yes"}, "the wurtzite phase's gap, in eV": {"r²SCAN+rVV10": 0.11, "r²SCAN": 0.11, "PBEsol": 0.09, "LDA": 0.08, "HSE06": 0.14, "methods_agree_on_the_sign": "yes"}, "the wurtzite phase's last filled and first empty levels, in eV": {"HSE06": [-0.09, 0.04]}}, "phases": {"wurtzite": {"search": "PET-MAD relaxed 17 starts, of which 17 kept this phase, and r²SCAN+rVV10 refined 1.", "r²SCAN+rVV10": {"a_A": 3.324, "c_A": 5.318, "c_over_a": 1.6, "mean_u": 0.3828, "least_and_most_buckling_of_a_column_A": [0.42, 0.73], "volume_per_cation_site_A3": 25.45, "by_element": {"Ga": {"coordination": 4.0, "bond_A": 1.961, "bader_charge_e": 1.63}, "Lu": {"coordination": 4.0, "bond_A": 2.159, "bader_charge_e": 1.93}, "N": {"coordination": 3.7, "bond_A": 2.005, "bader_charge_e": -1.73}}, "mean_stress_in_the_plane_GPa": -2.7}, "r²SCAN": {"a_A": 3.331, "c_A": 5.335}, "PBEsol": {"a_A": 3.325, "c_A": 5.323}, "LDA": {"a_A": 3.294, "c_A": 5.273}, "gap_eV": {"r²SCAN+rVV10": 2.53, "r²SCAN": 2.53, "PBEsol": 2.08, "LDA": 2.28, "HSE06": 3.36}}, "layered hexagonal (held flat)": {"r²SCAN+rVV10": {"a_A": 3.324, "c_A": 5.146, "c_over_a": 1.548, "mean_u": 0.5, "least_and_most_buckling_of_a_column_A": [0.0, 0.0], "volume_per_cation_site_A3": 24.62, "by_element": {"Ga": {"coordination": 3.1, "bond_A": 1.862, "bader_charge_e": 1.64}, "Lu": {"coordination": 4.0, "bond_A": 2.133, "bader_charge_e": 1.94}, "N": {"coordination": 2.9, "bond_A": 1.912, "bader_charge_e": -1.74}}, "mean_stress_in_the_plane_GPa": -20.2}, "r²SCAN": {"a_A": 3.331, "c_A": 5.23}, "PBEsol": {"a_A": 3.325, "c_A": 5.139}, "LDA": {"a_A": 3.294, "c_A": 5.067}, "gap_eV": {"r²SCAN+rVV10": 2.02, "r²SCAN": 2.0, "PBEsol": 1.6, "LDA": 1.81, "HSE06": 2.83}, "last_filled_and_first_empty_levels'_shifts_from_the_wurtzite_phase_eV": {"HSE06": [0.67, 0.14]}}}, "r²SCAN+rVV10_structure_of_the_wurtzite_phase": {"cell_A": [[9.973, 0.0, 0.0], [0.0, 11.515, 0.0], [0.0, 0.0, 10.637]], "fractional_positions": {"Ga": "0.9984 0.0118 0.9967; 0.1673 0.2430 0.9986; 0.9974 0.1592 0.2485; 0.9927 0.0085 0.5024; 0.1516 0.2548 0.5017; 0.9940 0.1703 0.7502; 0.1635 0.4134 0.7516; 0.9920 0.6705 0.2600; 0.1549 0.9250 0.2578; 0.9904 0.4954 0.5112; 0.9940 0.6690 0.7442; 0.1590 0.9209 0.7492; 0.3330 0.1694 0.2621; 0.5081 0.4075 0.2579; 0.5129 0.2489 0.4976; 0.3373 0.4949 0.0083; 0.5017 0.7475 0.9960; 0.5138 0.9202 0.2585; 0.5135 0.7502 0.5058; 0.5054 0.9122 0.7436; 0.8316 0.2463 0.9952; 0.6724 0.1602 0.2596; 0.6761 0.9970 0.5029; 0.8329 0.2483 0.5048; 0.6748 0.1632 0.7439; 0.8316 0.4133 0.7484; 0.6580 0.4992 0.9968; 0.8390 0.9205 0.2580; 0.6789 0.5017 0.5064; 0.8302 0.7514 0.5065; 0.6737 0.6694 0.7468; 0.8400 0.9223 0.7444", "Lu": "0.1589 0.4078 0.2415; 0.9949 0.4934 0.9818; 0.1515 0.7576 0.0070; 0.1574 0.7534 0.4935; 0.3331 0.9969 0.0132; 0.5035 0.2547 0.0084; 0.3391 0.0011 0.4798; 0.3284 0.1621 0.7379; 0.5085 0.4164 0.7429; 0.3402 0.6718 0.2380; 0.3342 0.4940 0.4896; 0.3338 0.6700 0.7583; 0.6698 0.0002 0.9967; 0.8296 0.4107 0.2511; 0.8268 0.7550 0.9920; 0.6703 0.6692 0.2526", "N": "0.9971 0.0013 0.1854; 0.1656 0.2266 0.1840; 0.9933 0.1686 0.4360; 0.1432 0.4138 0.4427; 0.9996 0.0085 0.6867; 0.1459 0.2565 0.6851; 0.9991 0.1741 0.9364; 0.1830 0.4055 0.9426; 0.9935 0.5166 0.1829; 0.1519 0.7604 0.2149; 0.9784 0.6547 0.4445; 0.1455 0.9314 0.4369; 0.9981 0.4994 0.7011; 0.1524 0.7576 0.6996; 0.9933 0.6662 0.9235; 0.1536 0.9316 0.9331; 0.3375 0.0003 0.2267; 0.5046 0.2416 0.2133; 0.3301 0.1908 0.4484; 0.5254 0.4110 0.4438; 0.3331 0.9799 0.6864; 0.5161 0.2385 0.6804; 0.3290 0.1681 0.9407; 0.4956 0.4278 0.9426; 0.3471 0.4850 0.1987; 0.5103 0.7715 0.1767; 0.3499 0.6766 0.4436; 0.5264 0.9075 0.4398; 0.3201 0.4944 0.6905; 0.5170 0.7519 0.6873; 0.3332 0.6615 0.9698; 0.4989 0.9027 0.9262; 0.6736 0.0013 0.2028; 0.8337 0.2330 0.1815; 0.6736 0.1613 0.4439; 0.8331 0.4115 0.4556; 0.6716 0.9987 0.6894; 0.8336 0.2496 0.6888; 0.6749 0.1719 0.9261; 0.8102 0.4063 0.9341; 0.6538 0.4935 0.1806; 0.8455 0.7627 0.1953; 0.6722 0.6645 0.4546; 0.8379 0.9164 0.4448; 0.6866 0.5104 0.6876; 0.8346 0.7565 0.6926; 0.6524 0.6578 0.9323; 0.8492 0.9292 0.9258"}}, "run_times": ["one phase's search with PET-MAD, and its r²SCAN+rVV10 relaxations in our DFT code (96 atoms): 214 s on 4 vCPUs (AMD EPYC).", "one phase's search with PET-MAD, and its r²SCAN+rVV10 relaxations in our DFT code (96 atoms): 116 s on 8 vCPUs (AMD EPYC).", "one phase's r²SCAN+rVV10 relaxations in our DFT code as a clamped film, with starts and steps from PET-MAD (96 atoms): 153 s on 8 vCPUs (AMD EPYC).", "one route's r²SCAN+rVV10 relaxations and elastic bands in our DFT code, with starts and steps from PET-MAD (96 atoms): 1,092 s on 8 vCPUs (AMD EPYC 9755).", "r²SCAN+rVV10 single points in our DFT code, with a search for lower electronic states and Bader charges (96 atoms): 696 s on 8 vCPUs (AMD EPYC 9755).", "the phases, bands and saddle relaxed again in r²SCAN, in our DFT code, with steps from PET-MAD (96 atoms): 1,158 s on 8 vCPUs (AMD EPYC 9755).", "r²SCAN single points in our DFT code, with a search for lower electronic states (96 atoms): 127 s on 8 vCPUs (AMD EPYC 9755).", "the phases, bands and saddle relaxed again in PBEsol, in our DFT code, with steps from PET-MAD (96 atoms): 597 s on 8 vCPUs (AMD EPYC 9755).", "PBEsol single points in our DFT code, with a search for lower electronic states (96 atoms): 121 s on 8 vCPUs (AMD EPYC 9755).", "the phases, bands and saddle relaxed again in LDA, in our DFT code, with steps from PET-MAD (96 atoms): 752 s on 8 vCPUs (AMD EPYC 9755).", "LDA single points in our DFT code, with a search for lower electronic states (96 atoms): 111 s on 8 vCPUs (AMD EPYC 9755).", "HSE06 single points in our DFT code, with a search for lower electronic states (96 atoms): 39 s on one H100."]}